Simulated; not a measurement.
{"formula": "KInAl2Cl8", "space_group": "R-3", "property": "band gap", "method": {"name": "HSE06, without phonons or spin–orbit coupling, but for the values that name the coupling", "program": "dft"}, "notes": ["HSE06's band edges were sought on its k-mesh, at points where the ground state's bands lie at or near their edges, and where its own levels pointed to a narrower gap. So a place that symmetry doesn't fix is usually taken from those bands, and is only rough.", "Coordinates of k are in the reciprocal axes of the conventional cell."], "values": {"band_gap_eV": 5.17, "gap_type": "indirect", "valence_top_at": "near k = (0.12, 0.1, 1.36)", "conduction_bottom_at": "zone-boundary point k = (0, 0, 1.5)", "least_direct_gap_eV": 5.2, "least_direct_gap_at": "zone-boundary point k = (0, 0, 1.5)", "band_gap_with_spin_orbit_eV": 5.13}, "structure": {"cell": {"a": 6.7, "c": 26}, "sites": [["K", "3a", 0, 0, 0], ["In", "3b", 0, 0, 0.5], ["Al", "6c", 0, 0, 0.2607], ["Cl", "6c", 0, 0, 0.3429], ["Cl", "18f", -0.0011, 0.4155, 0.4338]], "relaxed_in": "r²SCAN+rVV10", "starting_structure": "a calculated one from the Alexandria database"}, "ground_state": {"method": "r²SCAN+rVV10", "program": "dft", "energy_above_hull_meV_per_atom": 15, "band_gap_eV": 4.53, "magnetic_order": "none"}, "notes_on_the_results": {"notes": ["At their nearest, the two edges' k-points lie 0.21 Å⁻¹ apart.", "The gap with spin–orbit coupling is HSE06's, less the 0.04 eV that the coupling takes from the gap in r²SCAN on this structure."], "on_the_method": {"known_error": "In our tests on ten ionic halides to which it gave 4 to 6 eV, HSE06 was 1.1 to 2.6 eV narrower than the measured band gap."}}, "run_times": {"this_property": ["HSE06 single point with band energies (12 atoms, 25 k-points, bands at 4 k-points): 18 s on 16 vCPUs (Intel Xeon).", "r²SCAN single point, 2 runs (12 atoms): 9 s (32 k-points) and 25 s (196 k-points) on 4 vCPUs (Intel Xeon).", "r²SCAN single point with band energies (12 atoms, 32 k-points, bands at 51 k-points): 7 s on 16 vCPUs (Intel Xeon).", "r²SCAN single point with band energies, 2 runs (12 atoms, 32 k-points): 15 s (bands at 18 k-points) and 19 s (bands at 15 k-points) on 4 vCPUs (Intel Xeon).", "r²SCAN+SOC single point with band energies (12 atoms, 32 k-points, with a search for the band edges over many further k-points): 6 s on 16 vCPUs (Intel Xeon).", "Together these used 13 vCPU-minutes.", "Of these, the runs added for a study of the band edges with spin–orbit coupling (methods run: r²SCAN, r²SCAN+SOC) used 8.0 vCPU-minutes.", "A calculation may also rest on runs that weren't added for it."]}}